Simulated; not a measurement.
{"formula": "HfPd2Zn2", "space_group": "C2/c", "property": "optical response and colour of a metal", "method": {"name": "r²SCAN", "program": "dft", "known_error": "In our tests on 21 metals, its reflectance near 633 nm missed the measured one by 4 percentage points in the median, but by 19 to 28 in copper, TiN and AuAl₂, and in an earlier test by 38 in VN."}, "notes": ["The spectrum is that of independent particles, without local fields or spin–orbit coupling. The free electrons' damping isn't calculated, but taken as 0.1 eV. The transitions between bands are smeared by 0.1 eV, and their lifetimes, which would smooth peaks and dips, are left out.", "A reflectance is a flat surface's at normal incidence, and the colour is that of its mirror reflection in daylight. They and ε are means over polarisations. The film is free-standing and has that mean ε, and the sunlight is AM1.5G. The sphere is far smaller than the wavelength, and a value for a range is a mean over photon energy.", "The lowest plasmon is taken as the first energy at which ε₁ rises through zero with an ε₂ under 2, or under 5 if that zero is sharp. The strongest peak of energy loss can lie far higher. Over 8 eV ε₁ often grazes zero, so the plasmon can be many eV wide, and another zero could have counted. Its energy hasn't been tested against measurement."], "structure": {"cell": {"a": 9.956, "b": 4.72, "c": 7.099, "beta": 111.49}, "sites": [["Hf", "4e", 0, 0.1667, 0.25], ["Pd", "8f", 0.1045, 0.3287, 0.9564], ["Zn", "8f", 0.2022, 0.1867, 0.6573]], "relaxed_in": "r²SCAN", "starting_structure": "a calculated one from the Alexandria database"}, "values": {"unscreened_plasma_energy_of_free_electrons_eV": 3.24, "least_unscreened_plasma_energy_over_polarisations_eV": 2.96, "polarisation_of_plasmon_and_onset": "in the direction in which the crystal conducts best", "lowest_plasmon_eV": 12.19, "interband_onset_eV": null, "reflectance_percent": {"450 nm": 49, "550 nm": 53, "633 nm": 57, "650 nm": 58}, "permittivity_at_633_nm": {"ε1": -2.2, "ε2": 22}, "interband_ε2": {"0.5 eV": 63, "0.75 eV": 47, "1 eV": 32, "1.25 eV": 30, "1.5 eV": 28, "2 eV": 21, "3 eV": 15, "5 eV": 8.9}, "plasmonic_quality_−ε1/ε2_at_633_nm": 0.1, "colour_CIELAB": {"L*": 78, "a*": 2, "b*": 4, "C*": 5}, "sunlight_absorbed_by_an_opaque_piece_percent": 43, "daylight_through_a_10_nm_film_percent": 24, "width_of_hyperbolic_range_eV": 0.0, "absorption_of_a_small_sphere_in_water_um2_per_um3": {"400 to 700 nm": 15, "700 to 1350 nm": 4.7}, "mean_interband_ε2_from_800_to_2500_nm": 38}, "ground_state": {"method": "r²SCAN", "program": "dft", "energy_above_hull_meV_per_atom": 63, "magnetic_order": "none"}, "notes_on_the_results": {"notes": ["The free electrons' plasma energy is 3.24 eV (3.4 along a, 3.3 along b and 3.0 perpendicular to the ab plane). The plasmon is given for light polarised in the direction in which the crystal conducts best. That polarisation's ε₁ first rises through zero at 1.18 eV, but with an ε₂ of 28 that is too damped to count as a plasmon. The lowest zero that is sharp, or has little loss, is the plasmon at 12.19 eV.", "For light polarised in the direction in which the crystal conducts best, the ε₂ of the transitions between bands is already over 1 at 0.3 eV, the lowest energy that is looked at, so no onset is given. A clear window, in which it stays under 1 just above the plasmon, is looked for only where the plasmon lies under 5 eV.", "At 633 nm, depending on the polarisation, the reflectance runs from 56 to 60%, a contrast of 4 points.", "The absorption of a small sphere of it in water has no strong, clear peak between 0.5 and 5 eV, but rises to 56 μm² per μm³ by 5 eV. The sphere's plasmon needs ε₁ near −3.5 and a small ε₂.", "From 2.29 eV to 4.24 eV, ε₁ is negative for one polarisation and positive for another, and that is the widest of several such stretches. But to count as hyperbolic it has to be larger in size than ε₂ in both, and no such range is 0.05 eV wide. Within that stretch it comes nearest at 2.58 eV, where ε is −2.3 + 14i at 16° from a and 2.4 + 15i at 38° from c."]}, "run_times": {"this_property": ["r²SCAN single point with independent-particle optics (10 atoms, 400 k-points, 200-point k-mesh for the optics, 165 bands, k·p interpolation between the k-points): 55 s on 16 vCPUs (AMD EPYC)."]}}